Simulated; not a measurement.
{"formula": "WO3", "space_group": "P2_1/c", "property": "electric field gradients and quadrupole couplings", "method": {"name": "r²SCAN", "program": "dft", "known_error": "In our tests on 74 crystals, 83 quadrupole couplings of various elements lay typically 10% from the measured ones, and within 25% four times in five, though small ones can be far off."}, "notes": ["The gradients are for atoms at rest. Vzz is the tensor's principal value of largest size. A coupling is the size of eQVzz/h, for the isotope's tabulated quadrupole moment Q (Stone, IAEA, INDC(NDS)-0833, 2021). A site's number counts its element's sites in the structure's order.", "Spin–orbit coupling is left out, which can move the gradients at and beside W. In our tests it moved some heavy elements' by next to nothing, and Bi's in Bi₂Se₃ by over half.", "We haven't compared a gradient at W with measurement, so the known error doesn't cover it.", "The remaining notes are on the crystal's structure and ground state.", "The gap in r²SCAN is typically 20 to 30% too narrow, by our tests."], "values": {"sites": {"W": {"Vzz_1e21_V_per_m2": 17.6, "asymmetry": 0.34}, "O1": {"Vzz_1e21_V_per_m2": 4.65, "asymmetry": 0.12, "Vzz_axis": "at 16° to its shortest bond (to W)", "isotope": "17O", "quadrupole_coupling_size_MHz": 2.88, "highest_NQR_line_MHz": 0.862}, "O2": {"Vzz_1e21_V_per_m2": 2.38, "asymmetry": 0.21, "Vzz_axis": "at 29° to its shortest bond (to W)", "isotope": "17O", "quadrupole_coupling_size_MHz": 1.48, "highest_NQR_line_MHz": 0.439}, "O3": {"Vzz_1e21_V_per_m2": 4.24, "asymmetry": 0.38, "Vzz_axis": "towards a neighbouring W", "isotope": "17O", "quadrupole_coupling_size_MHz": 2.62, "highest_NQR_line_MHz": 0.767}}}, "structure": {"cell": {"a": 5.285, "b": 5.193, "c": 7.741, "beta": 91.37}, "sites": [["W", "4e", 0.2458, 0.2351, 0.2139], ["O", "4e", 0.0394, 0.5371, 0.2827], ["O", "4e", 0.2482, 0.1848, 0.4941], ["O", "4e", 0.4688, 0.5314, 0.7173]], "relaxed_in": "r²SCAN", "starting_structure": "a calculated one from the Materials Project"}, "ground_state": {"method": "r²SCAN", "program": "dft", "energy_above_hull_meV_per_atom": 0, "magnetic_order": "none"}, "notes_on_the_results": {"notes": ["By Löwdin's projections, O1's p orbital along the axis of Vzz holds 1.55 electrons, and the two across it 1.66 each on average; O2's p orbital along the axis of Vzz holds 1.57 electrons, and the two across it 1.62 each on average; O3's p orbital along the axis of Vzz holds 1.56 electrons, and the two across it 1.66 each on average. These counts move charge from anions to cations, so they compare only between sites with like neighbours, and to about 0.03 electron. So small an imbalance says little about the gradient."]}, "run_times": {"this_property": ["r²SCAN single point with electric field gradients (16 atoms, 200 k-points): 6 s on 16 vCPUs (Intel Xeon).", "r²SCAN single point (16 atoms, 200 k-points): 13 s on 16 vCPUs (AMD EPYC).", "Together these used 5.1 vCPU-minutes."]}}